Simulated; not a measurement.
{"material": "amorphous Al₄₃Y₃₈Hf₁₉ oxide", "nominal_atomic_percent": {"Al": 16.57, "Hf": 7.32, "O": 61.46, "Y": 14.64}, "how_its_cells_were_made": "The learned potential PET-MAD-S 1.6 cooled 6 melts of about 100 atoms (starting temperature 3300 to 4300 K) at 73 to 96 K/ps, with its pressure corrected to DFT's, to 45% of their starting temperature, and then to 300 K in a few ps. VASP, in r²SCAN+rVV10 without spin, then relaxed each glass's atoms and volume at 0 K. Springs kept the hot anions from pairing. So fast a quench leaves more disorder than a real glass has, and the composition may really crystallise or unmix.", "cell": "Number 2 of 6. One cell's values scatter about the glass's.", "atoms_in_the_cell": {"Al": 16, "Hf": 8, "O": 61, "Y": 14}, "structure": {"method": "A learned potential's quench, last relaxed in r²SCAN+rVV10 by our DFT code.", "cubic_cell_side_angstrom": 10.667, "positions_angstrom": {"Al": [[0.72, 0.73, 6.4], [9.42, 3.25, 0.57], [1.81, 7.14, 9.77], [3.96, 8.83, 2.94], [1.05, 1.65, 1.05], [8.32, 5.92, 6.21], [6.86, 5.33, 1.3], [3.78, 6.42, 4.54], [1.74, 8.64, 4.81], [5.73, 0.35, 3.27], [5.35, 5.18, 6.19], [2.73, 3.45, 5.28], [2.24, 1.02, 9.26], [8.23, 4.41, 8.74], [0.62, 6.65, 6.91], [5.03, 2.14, 5.67]], "Hf": [[9.13, 6.94, 3.34], [6.15, 10.24, 8.43], [4.77, 3.07, 8.49], [3.89, 6.55, 0.89], [9.11, 7.72, 9.3], [5.83, 6.79, 8.83], [4.36, 3.06, 1.88], [9.3, 8.97, 6.24]], "O": [[3.09, 7.74, 5.51], [5.04, 9.48, 4.19], [1.64, 7.52, 8.05], [9.65, 3.98, 9.66], [2.5, 2.25, 1.87], [3.72, 2.76, 6.67], [8.85, 2.27, 4.53], [7.75, 6.77, 1.91], [1.42, 2.06, 5.4], [8.86, 5.22, 4.58], [6.07, 1.94, 2.3], [0.09, 7.19, 10.21], [2.13, 9.18, 3.19], [6.92, 3.24, 8.91], [4.03, 7.54, 9.57], [9.5, 8.87, 3.04], [1.33, 0.17, 8.01], [3.41, 4.79, 1.74], [7.05, 8.42, 9.33], [4.13, 0.02, 2.32], [3.46, 7.02, 2.94], [9.01, 1.52, 0.59], [6.15, 3.62, 5.76], [7.79, 0.73, 8.79], [4.85, 5.03, 7.99], [1.87, 0.09, 0.16], [0.16, 6.66, 2.42], [2.03, 10.18, 5.64], [10.15, 10.49, 5.34], [2.25, 5.52, 10.28], [9.51, 6.87, 7.29], [3.91, 2.45, 4.16], [7.85, 6.02, 9.36], [5.64, 1.38, 7.37], [3.84, 10.64, 8.87], [1.42, 4.31, 4.32], [5.18, 8.63, 7.49], [2.36, 8.03, 0.59], [9.23, 9.24, 0.11], [10.04, 1.77, 7.18], [2.89, 2.65, 9.06], [9.77, 9.24, 8.12], [5.7, 5.96, 0.1], [8.22, 7.58, 5.16], [7.5, 9.85, 6.62], [4.91, 2.81, 10.63], [5.5, 6.4, 4.81], [0.45, 0.53, 2.34], [6.71, 6.31, 6.94], [6.26, 1.24, 4.77], [7.95, 3.95, 1.23], [0.72, 1.99, 9.96], [0.38, 7.73, 5.46], [8.6, 4.29, 7.0], [0.84, 4.92, 7.08], [7.22, 10.3, 2.62], [4.98, 8.31, 1.5], [0.17, 3.26, 1.52], [5.8, 4.59, 2.49], [3.65, 4.97, 5.47], [5.98, 10.47, 10.49]], "Y": [[7.82, 1.88, 6.77], [1.17, 4.02, 9.08], [2.99, 9.14, 7.43], [6.15, 8.32, 5.57], [9.86, 0.47, 9.31], [10.36, 3.59, 5.57], [3.86, 9.8, 0.23], [0.45, 8.81, 1.45], [7.13, 3.38, 3.73], [1.35, 4.85, 2.29], [7.17, 8.88, 1.05], [6.9, 1.81, 0.13], [9.18, 0.42, 3.3], [2.33, 0.79, 3.61]]}}, "density": {"method": "The volume that VASP's r²SCAN+rVV10 gave after the learned potential's quench.", "known_error": "It was 4% from the measured density (root mean square) in 45 oxide glasses and dense films.", "g_per_cm3": 5.58}, "thermal_conductivity": {"method": "Calculated by the harmonic theory of Allen and Feldman, in r²SCAN+rVV10 without spin, by our plane-wave PAW DFT code. That relaxed the cell's atoms again at its volume, to 0.003 eV/Å, and found its force constants by perturbation theory, at 500 eV and Γ. They were interpolated to 4×4×4 wavevectors, with the long-ranged forces of the Born charges. A mode's diffusivity sums its couplings to the others by the heat flux, and we gave that sum's delta function a Gaussian's standard deviation of 1.3 meV, which is four spacings of the lower half of the modes. The modes have Bose–Einstein statistics, and the structure is frozen at every temperature. Anharmonicity, the long free paths of sound waves, any electrons' heat and a film's interfaces are left out.", "known_error": "It usually reads low, and it failed its check on films. For about 55 bulk oxide glasses at room temperature, it gave a median 0.8 of the measured value, and 0.65 to 1.1 for eight in ten. About a quarter of those were measured as diffusivities, which we multiplied by our own heat capacities. For 19 oxide and nitride films the median was 0.8 too, but that range was 0.5 to 1.6, and it predicted the changes between one laboratory's films no better than assuming none. In–Zn and In–Ga–Zn oxides read 0.45 to 0.75, and no oxide of Hf or Zr could be checked. Other temperatures are nearly unchecked, and the cold values can be much lower still, as Si₃N₄'s was at 100 K.", "cautions": ["Some of these results are doubtful; see the notes after them."], "at_300_k_w_per_m_k": 0.924, "along_x_y_and_z_at_300_k_w_per_m_k": [1.01, 0.906, 0.858], "by_temperature_w_per_m_k": {"100 K": 0.43, "150 K": 0.612, "200 K": 0.75, "250 K": 0.851, "300 K": 0.924, "400 K": 1.02, "500 K": 1.07, "600 K": 1.1}, "notes_on_the_results": {"cautions": ["In this cell, some interpolated modes away from Γ are imaginary, and are left out.", "In this cell, halving or doubling the Gaussian changes the value at 100 K by 14%."]}}, "dielectric_response": {"method": "Perturbation theory in r²SCAN+rVV10 by our DFT code, on a shifted 2×2×2 mesh, with the ions' part from the harmonic modes at Γ. One soft mode can dominate that part in a cell.", "known_error": "These weren't themselves checked against measurements. In 356 oxide cells both constants were a median 2% above those of a method in VASP, whose static constant erred by about 25% against measured oxides. That one was 1.6 to 1.8 times too high for five of nine films with much La or Zr, and only 0.4 to 0.6 of the four highest measured constants, those of Nb₂O₅, SrTa₂O₆, LaLuO₃ and a bismuth borate.", "electronic_dielectric_constant": 3.62, "static_dielectric_constant": 14.7, "mean_born_charges_e": {"Al": 2.83, "Hf": 4.62, "O": -2.2, "Y": 3.72}}, "run_times": ["r²SCAN+rVV10 relaxation, perturbation theory with a field and Allen–Feldman sums in our DFT code (99 atoms): 459 s on 16 vCPUs (AMD EPYC)."]}